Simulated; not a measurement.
{"formula": "GdSeF", "space_group": "P4/nmm", "property": "magnetocrystalline anisotropy and orbital moments", "method": {"name": "r²SCAN with spin–orbit coupling, in the projected form, by second variation, and then self-consistently", "program": "dft", "known_error": "On insulators of Gd and Eu in our tests, the results that passed our checks missed the measured anisotropy by up to 0.4 meV for each such atom. r²SCAN has no unique form for spins that can tilt. On 60 random magnets with small cells, in the DFT code but with older PAW data and coarser k-meshes, the spin–orbit part in its multicollinear form, which we trust less, differed from the projected form's by a median of 21%, and had the other sign for 6."}, "notes": ["These values belong to the calculated collinear order, which may well not be the real one, and another order would have others.", "In the calculated order, spins are opposed in half of the Gd–Gd pairs at 3.93 Å and in half at 4.15 Å. The real crystal's pattern can be another.", "A half-filled f shell has next to no orbital moment, so its own anisotropy is small. In our tests on gadolinium and on compounds of it and of europium, the results that passed our checks missed the measured anisotropy by up to 0.4 meV for each such atom in insulators, in r²SCAN, and by up to 1.8 in metals, in PBEsol.", "The anisotropy is for 0 K, and includes the dipolar energy. We haven't tested the orbital moments against measurements.", "The remaining notes are on the crystal's structure and ground state.", "The gap in r²SCAN is typically 20 to 30% too narrow, by our tests.", "r²SCAN can choose the wrong magnetic order, or give one to a crystal that really has none."], "caution": "The crystal's structure or ground state is in some doubt; see the notes after the results.", "structure": {"origin_choice": 2, "cell": {"a": 3.933, "c": 7.102}, "sites": [["Gd", "2c", 0.25, 0.25, 0.2167], ["Se", "2c", 0.25, 0.25, 0.6458], ["F", "2a", 0.75, 0.25, 0]], "relaxed_in": "r²SCAN", "starting_structure": "a calculated one, made by putting other elements into a structure from the Materials Project or the Crystallography Open Database and relaxing it with the learned potential PET-OMat"}, "values": {"anisotropy_constant_MJ_per_m3": 0.75, "anisotropy_energy_meV_per_magnetic_atom": 0.26, "easy_axis": "[0 0.35 1]", "hard_axis": "[0 1 −0.11]", "direction_is_clear_of_the_known_error": false, "orbital_moments_μB": {"spins along [0 0.35 1]": {"Gd": 0.018}, "spins along a": {"Gd": 0.017}}}, "ground_state": {"method": "r²SCAN", "program": "dft", "energy_above_hull_meV_per_atom": 0, "magnetic_order": "antiferromagnetic"}, "notes_on_the_results": {"notes": ["Spin–orbit coupling is added to the collinear state by second variation, and then self-consistently. In r²SCAN the spin moments within atomic spheres are Gd ±6.93 μB. Without spin–orbit coupling, and on a rough k-mesh, the gap is about 1.4 eV. With the coupling, the narrowest in the self-consistent runs is 1.28 eV.", "The easiest direction comes out as [0 0.35 1]. Spins along a cost 0.259 meV per magnetic atom more, and along [0 1 −0.11], the hardest, 0.517. The barrier between the first two is K = 0.75 MJ/m³, to within about 0.03 from the k-points and their smearing. K is less than semilocal functionals can miss by for half-filled f shells, so which direction is easier isn't settled. The order has less symmetry than the crystal, and this is for the domain whose spins are reversed by the shortest step along b and kept by that along a.", "In meV per magnetic atom, the energy along a less that along [0 0.35 1] is made of +0.345 from spin–orbit coupling in second variation, −0.020 from making it self-consistent and −0.065 from the dipolar fields between the atoms (without a sample's shape). Half the change in each element's spin–orbit energy is Gd +0.233, Se +0.109, F −0.001. That splits what two elements cause together equally between them, and would add up to the first part if second order were exact.", "Orbital moments are means over a site's atoms, projected on orthogonalised (Löwdin) atomic orbitals, in second variation, and positive where parallel to the atom's spin.", "The dipolar part is summed over the spin density of the run without spin–orbit coupling. It leaves out each atom's field on itself, taking an atom to be all the points that lie nearest to it. With touching spheres as the atoms, it would be −0.066 meV per magnetic atom, in place of −0.065.", "In its projected form, r²SCAN sees the spin density only along the direction that is being tested, so a tilt of the spins away from that direction has no exchange field.", "The finest k-mesh has 432 points, with a smearing of 0.05 eV. The directions are compared by their free energies at that smearing. The PAW data and the cutoff, of 627 eV, are the defaults of the DFT code.", "The remaining notes are on the crystal's structure and ground state.", "Learned potentials relaxed some other structures of this formula and put them higher, and DFT didn't calculate them, so one may still be lower."]}, "run_times": {"this_property": ["r²SCAN single point (12 atoms, 54 k-points, spin-polarised): 44 s on 16 vCPUs (Intel Xeon).", "NumPy and SciPy, dipolar sum over the spin density: 9 s on 16 vCPUs (Intel Xeon).", "r²SCAN single point with force-theorem magnetic anisotropy, continued from the converged state (12 atoms, 54 k-points, 432-point k-mesh for the non-self-consistent bands, spin-polarised): 5.0 min on 16 vCPUs (Intel Xeon).", "r²SCAN+SOC single point, 4 runs (12 atoms, 432 k-points, non-collinear): 6.1 to 11 min each on 16 vCPUs (Intel Xeon), summing to 32 min.", "Together these used 10 vCPU-hours."]}}